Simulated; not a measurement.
{"formula": "Sr2Rh4PdSn3", "space_group": "P-4m2", "property": "relaxed structure and formation energy", "method": {"name": "r²SCAN", "program": "dft", "known_error": "On alloys and other crystals with few anions or none in our tests, it missed measured formation enthalpies by 0.05 eV per atom and volumes by 1.5% on average. Its competing phases and elements may have used any of our builds. Put on one zero, their energies agreed within 0.13 meV per atom in nine of ten, but about one magnetic run in fifty ended in another state."}, "notes": ["A learned potential took the relaxation's first steps, and DFT finished it. No distortion of lower symmetry was looked for, except any that an order of spins or orbitals brings, so the crystal may be unstable against one.", "The values with spin–orbit coupling rest on a further run, with no atom moved. All the others leave it out.", "The hull is built from a list of measured and predicted phases of these elements, in the same method. Most of those were relaxed by a learned potential and then loosely by DFT, which in a few left the potential's cell as it was.", "In our tests the cohesive energies of 22 transition metals missed by 0.4 eV per atom on average, and a compound carries its elements' errors in proportion.", "The states at the Fermi level are averaged over about 0.1 eV.", "A label such as Rh1 counts that element's sites, in the structure's order.", "Our list of phases has no other structure of this formula, so none was compared.", "r²SCAN puts grey tin, the reference for Sn, about 0.1 eV per atom too far below white tin, the metal (against the real difference in Mehl et al., arXiv:2010.07168). So a metal's formation energy can be about 0.1 eV too high for each Sn atom, as our fit to measured intermetallics also finds, with a wide scatter. That changes its energy above the hull only where elemental Sn is a competing phase."], "values": {"formation_energy_eV_per_atom": -0.584, "energy_above_hull_meV_per_atom": 45, "cohesive_energy_eV_per_atom": 4.51, "band_gap_eV": 0.0, "states_at_fermi_level_per_eV_per_atom": 0.4, "unenhanced_sommerfeld_coefficient_mJ_per_K2_per_mol_of_atoms": 0.93, "density_g_per_cm3": 8.14, "volume_Å3_per_atom": 21.42, "magnetic_order": "none", "formation_energy_with_spin_orbit_eV_per_atom": -0.582, "band_gap_with_spin_orbit_eV": 0.0, "states_at_fermi_level_with_spin_orbit_per_eV_per_atom": 0.4, "dimensions_of_bonding": 3, "is_polar": false, "nearest_neighbours_Å": {"Rh–Sn": 2.61, "Rh–Pd": 2.65, "Sr–Rh": 3.36}, "neighbours": {"Sr": "8 Rh (4 at 3.36 and 4 at 3.56 Å), 6 Sn (4 at 3.42 and 2 at 3.48 Å) and 2 Pd at 3.48 Å", "Rh1 and Rh2": "4 Sn at 2.61 Å, 4 Rh at 3.13 Å and 4 Sr at 3.56 Å", "Rh3": "3 Sn (1 at 2.62 and 2 at 2.65 Å), 2 Pd at 2.65 Å and 4 Sr at 3.36 Å", "Pd": "4 Rh at 2.65 Å, 4 Sn at 3.13 Å and 4 Sr at 3.48 Å [distorted cuboctahedron]", "Sn1": "4 Rh at 2.65 Å, 4 Pd at 3.13 Å and 4 Sr at 3.48 Å [distorted cuboctahedron]", "Sn2": "5 Rh (4 at 2.61 and 1 at 2.62 Å) and 4 Sr at 3.42 Å"}, "lowest_mixture_of_other_formulas": [{"formula": "SrRh3Sn2", "space_group": "P6/mmm", "share_of_atoms": 0.6, "formation_energy_eV_per_atom": -0.601, "structure_is_from": "Alexandria"}, {"formula": "SrRh2Sn2", "space_group": "P4/nmm", "share_of_atoms": 0.25, "formation_energy_eV_per_atom": -0.679, "structure_is_from": "OQMD"}, {"formula": "SrPd2", "space_group": "Fd-3m", "share_of_atoms": 0.15, "formation_energy_eV_per_atom": -0.661, "structure_is_from": "the Materials Project"}], "energy_above_that_mixture_meV_per_atom": 45}, "structure": {"cell": {"a": 4.424, "c": 10.941}, "sites": [["Sr", "2g", 0, 0.5, 0.2546], ["Rh", "1a", 0, 0, 0], ["Rh", "1b", 0.5, 0.5, 0], ["Rh", "2g", 0, 0.5, 0.6336], ["Pd", "1c", 0.5, 0.5, 0.5], ["Sn", "1d", 0, 0, 0.5], ["Sn", "2g", 0, 0.5, 0.8728]], "relaxed_in": "r²SCAN", "before_relaxation": {"source": "a calculated one from the Alexandria database", "space_group": "P-4m2", "cell": {"a": 4.431, "c": 11.141}, "sites": [["Sr", "2g", 0, 0.5, 0.256], ["Rh", "1a", 0, 0, 0], ["Rh", "1b", 0.5, 0.5, 0], ["Rh", "2g", 0, 0.5, 0.6359], ["Pd", "1c", 0.5, 0.5, 0.5], ["Sn", "1d", 0, 0, 0.5], ["Sn", "2g", 0, 0.5, 0.8719]]}}, "notes_on_the_results": {"notes": ["The formation energy is relative to fcc Sr (ferromagnetic in r²SCAN, unlike the real metal; the moments lower that metal by about 8 meV per Sr atom), fcc Rh, fcc Pd (ferromagnetic in r²SCAN, unlike the real metal; the moments lower that metal by about 10 meV per Pd atom) and grey Sn.", "No lower state came from starting with parallel or opposed spins."]}, "run_times": {"relaxation_and_ground_state": ["The learned potential PET-MAD, first guess at the structure, which DFT may not use (10 atoms): 10 s on 4 vCPUs (AMD EPYC).", "r²SCAN single point, 9 runs: from 12 s (10 atoms, 144 k-points, light settings) to 72 s (20 atoms, 72 k-points, spin-polarised, light settings) on 4 vCPUs (AMD EPYC), summing to 5.0 min.", "r²SCAN single point, 2 runs (20 atoms, 72 k-points, spin-polarised, light settings): 29 to 33 s each on 16 vCPUs (AMD EPYC).", "r²SCAN relaxation (10 atoms, 196 k-points, 6 steps): 20 s on 16 vCPUs (AMD EPYC).", "r²SCAN single point with band energies (10 atoms, 200 k-points, bands at 121 k-points): 19 s on 16 vCPUs (AMD EPYC).", "r²SCAN single point with density of states (10 atoms, 147 k-points, 1,176-point k-mesh for the density of states): 17 s on 16 vCPUs (AMD EPYC).", "r²SCAN+SOC single point with density of states (10 atoms, 147 k-points, 1,176-point k-mesh for the density of states): 48 s on 16 vCPUs (AMD EPYC).", "Together these used 65 vCPU-minutes."]}}